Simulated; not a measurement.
{"formula": "MgCoF5", "space_group": "C2/c", "property": "band gap", "method": {"name": "HSE06, without phonons or spin–orbit coupling", "program": "dft", "known_error": "In our tests on 44 magnetic insulators of 3d metals, HSE06 missed the measured gap, mostly an edge of absorption, by 0.7 eV on average, and was usually too wide."}, "notes": ["Whether the gap is direct is judged in the zone of the magnetic cell, which is twice as large as the crystal's primitive cell and folds its bands.", "Excitations within a partly filled d shell can absorb light far below this gap.", "The remaining notes are on the crystal's structure and ground state.", "r²SCAN+U can choose the wrong magnetic order, or give one to a crystal that really has none."], "structure": {"cell": {"a": 8.385, "b": 6.11, "c": 7.275, "beta": 116.06}, "sites": [["Mg", "4e", 0, 0.4682, 0.25], ["Co", "4a", 0, 0, 0], ["F", "4e", 0, 0.1259, 0.25], ["F", "8f", 0.0223, 0.3072, 0.955], ["F", "8f", 0.2413, 0.0366, 0.6326]], "relaxed_in": "r²SCAN+U (U = 2.3 eV on Co)", "starting_structure": "a calculated one from the Materials Project"}, "values": {"band_gap_eV": 4.22, "gap_type": "indirect, but nearly direct", "least_direct_gap_eV": 4.23, "sizes_of_the_largest_moments_within_atomic_spheres_μB": {"Co": 3.18, "F": 0.14}}, "ground_state": {"method": "r²SCAN+U", "program": "dft", "energy_above_hull_meV_per_atom": 37, "band_gap_eV": 2.54, "magnetic_order": "antiferromagnetic"}, "run_times": {"this_property": ["HSE06 single point with band energies (28 atoms, 24 k-points, bands at 4 k-points, spin-polarised): 1.7 min on 16 vCPUs (Intel Xeon)."]}}